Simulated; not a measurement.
{"material": "amorphous SiO₂/largely crystalline HfO₂ with an oxide layer of 50% Pr and 50% W", "family": "dipole layers between amorphous silica and largely crystalline hafnia", "design": {"dopant": "Pr", "codopant": "W", "share": 50}, "added_cations_1e14_per_cm2": {"Pr": 3.63, "W": 3.63}, "method": "Learned potentials made this structure. NEP89 quenched the two films, and PET-MAD relaxed them, and then, with every mass set to 25 u, melted the middle of the stack at 5000 K, held it at 3200 K for 4.5 ps, cooled it to 1400 K in 9 ps and then to 100 K, and relaxed it. r²SCAN in our DFT code at 500 eV (PAW, Γ point, dipole correction) then relaxed it for up to 12 steps, towards 0.12 eV/Å. Atoms tagged 0 stayed where the potentials put them, and those tagged 2 moved as one body. The undoped stacks' and crystalline oxides' values were calculated beforehand in our DFT code, with the same PAW files. A threshold shift is the vacuum step of a blank, which is the same stack with a layer of HfO₂, less this stack's. The learned potential is poor for open 4f shells, so it melted La in place of Pr, and only the DFT relaxation tells the two apart. There Pr is trivalent, with its 4f electrons held in the core, so their levels are left out of the gap.", "check_against_measurements": "This method missed its check: for six elements, differences between mean shifts were 0.32 V off, where 0.25 was allowed and predicting no change gives 0.44. That supports a large change's direction, and not its size. The other quantities are unchecked. No measured shift was compared for Pr. No measured shift was compared for W.", "limits": "There is no silicon channel, gate metal or fixed charge, and the layer was put at the interface by hand. The potentials have no explicit long-range electrostatics. PET-MAD's energies favour large dipoles more than r²SCAN's do, so it probably exaggerates differences between layers. The slab's free faces can set its gap. The melt's height is fixed by an assumed volume for each oxide, which the added thickness mostly repeats.", "note": "This is one small glass. Its step scatters from glass to glass by 0.6 to 1.2 V, depending on the layer, so only the mean of many is a prediction. A state's shares are as our DFT code divides it among the atoms, and another division would give other shares.", "caution": "Some of these results are doubtful; see the notes after them.", "zero_of_the_shifts": "The blank only adds HfO₂ to HfO₂, which should shift nothing, yet its vacuum step lies 0.26 ± 0.05 V from that of the stack with no layer, for an unknown cause. So the zero of these shifts is unsure by about that much, and those from the blank were mostly more negative than the measured ones.", "threshold_shift_of_all_cells_V": {"mean": -0.408, "standard_error": 0.081, "cells": 127, "mean_from_the_stack_with_no_layer": -0.145}, "r2SCAN": {"vacuum_step_hafnia_less_silica_eV": -0.917, "slab_gap_eV": 3.709, "highest_filled_state_shares": {"Si": 0.0, "O": 0.94, "Hf": 0.06, "Pr": 0.0, "W": 0.0}, "lowest_empty_state_shares": {"Si": 0.0, "O": 0.4, "Hf": 0.05, "Pr": 0.05, "W": 0.5}, "threshold_shift_V": -0.611, "largest_force_left_eV_per_angstrom": 0.072, "dopants": {"Pr": {"effective_coordination_number": 5.4, "oxygen_bond_angstrom": 2.425, "share_of_its_oxygens_on_Si": 0.28, "share_of_its_oxygens_on_Hf": 0.52}, "W": {"effective_coordination_number": 4.01, "oxygen_bond_angstrom": 1.799, "share_of_its_oxygens_on_Si": 0.12, "share_of_its_oxygens_on_Hf": 0.35}}, "Si_O_Si_bridges": 44, "oxygens_on_one_Si": 8, "O_O_bonds": 0}, "structure_from_the_learned_potentials": {"cell_angstrom": [10.5, 10.5, 30.0], "elements": "Si O O O O O O O O O Si O Si O O Si Si Si O O O O Si O O O O O Si O O Si O O O Si Si O O O O O O O O Si O Si O O Si Si Si O Si Si Si Si O O Si O O Si O O O Si O O Si O O O Hf Hf Hf O O Hf Hf O O O O Hf O O O Hf O O Hf O O O Hf O O Hf Hf Hf O Hf O O O O Hf O Hf O O O Hf Hf O O O O Hf O Hf O Hf O O O O Hf O O O O O O O Hf O O O O Hf Hf Pr Pr O W O O O O O Pr O O O O W Pr W O O O O W O O O O", "tags": "10111111100010110000100100100100111111000100100010111111100011001100011121121111111122221112121212122121122122222111212221212212122211211121122211111111111111111111111111", "positions_angstrom": [[7.149, 4.746, 11.443], [1.604, 3.578, 8.571], [9.035, 1.49, 9.685], [2.392, 2.858, 11.016], [8.6, 5.543, 11.725], [8.05, 9.681, 9.785], [4.303, 1.362, 10.161], [5.889, 5.164, 10.53], [5.575, 9.697, 10.622], [5.848, 6.997, 8.934], [1.526, 3.075, 7.038], [8.261, 9.441, 5.307], [9.018, 2.53, 10.894], [1.726, 1.472, 6.973], [9.855, 7.828, 11.989], [0.802, 8.651, 11.821], [8.939, 3.014, 5.953], [4.393, 4.19, 6.98], [9.164, 0.213, 7.43], [5.529, 4.785, 5.922], [3.259, 0.969, 12.647], [5.599, 0.946, 6.135], [9.341, 0.075, 5.812], [1.307, 9.746, 12.917], [7.541, 5.536, 7.491], [2.897, 3.779, 6.374], [7.417, 10.108, 15.308], [0.413, 10.182, 5.55], [8.28, 0.438, 8.75], [2.005, 7.6, 11.876], [4.138, 5.215, 8.213], [7.196, 8.347, 5.939], [10.448, 3.284, 10.626], [9.877, 0.543, 14.671], [1.236, 1.091, 9.5], [2.789, 10.183, 13.513], [1.54, 9.993, 9.354], [6.611, 4.576, 12.977], [1.435, 9.415, 7.79], [3.192, 10.084, 5.902], [8.231, 4.339, 5.25], [7.597, 10.215, 12.444], [5.116, 2.912, 7.676], [6.744, 0.899, 8.465], [8.584, 6.83, 9.535], [7.1, 5.345, 5.932], [7.702, 2.66, 6.977], [7.386, 6.855, 8.435], [2.97, 9.647, 10.039], [7.171, 6.848, 5.251], [1.276, 2.67, 9.885], [4.783, 5.876, 9.558], [3.68, 2.023, 11.492], [7.677, 3.407, 10.699], [4.422, 10.31, 9.721], [9.508, 6.626, 10.846], [7.098, 9.385, 11.087], [1.708, 10.411, 6.534], [7.702, 8.119, 7.468], [9.097, 1.572, 5.161], [5.573, 3.375, 13.407], [1.706, 5.036, 12.42], [4.488, 10.1, 8.131], [6.295, 1.896, 7.274], [0.501, 9.265, 10.341], [4.699, 3.098, 12.082], [5.653, 8.899, 5.957], [4.717, 10.113, 6.522], [10.487, 3.394, 6.464], [0.506, 6.125, 10.396], [1.968, 6.106, 11.254], [3.403, 6.066, 10.428], [4.696, 5.968, 24.838], [3.613, 9.501, 20.946], [4.919, 9.412, 19.296], [6.134, 9.471, 23.312], [2.616, 4.236, 20.814], [1.868, 5.15, 15.34], [8.156, 7.771, 16.437], [10.483, 2.669, 19.521], [2.765, 7.61, 20.654], [6.48, 2.586, 16.558], [3.605, 2.556, 20.454], [8.772, 9.643, 20.752], [2.254, 5.97, 24.787], [0.884, 2.47, 23.307], [9.946, 9.47, 24.838], [5.02, 0.721, 23.021], [9.27, 7.396, 19.726], [7.585, 4.071, 20.619], [3.252, 3.295, 17.078], [10.268, 7.72, 23.024], [7.477, 0.714, 20.711], [5.021, 7.719, 23.025], [1.249, 7.808, 19.228], [10.27, 4.221, 23.023], [8.085, 1.062, 13.974], [2.254, 2.47, 24.78], [3.971, 7.785, 19.086], [8.8, 4.218, 24.416], [6.137, 2.47, 23.317], [10.369, 9.306, 19.597], [9.946, 5.969, 24.838], [7.413, 9.584, 17.275], [1.078, 9.594, 21.186], [5.02, 4.219, 23.024], [2.296, 0.718, 22.825], [7.111, 3.715, 18.731], [0.885, 5.971, 23.312], [2.254, 9.474, 24.785], [3.548, 4.217, 24.413], [7.505, 2.472, 24.794], [7.548, 4.215, 22.831], [6.758, 8.336, 18.813], [0.206, 5.985, 19.415], [7.523, 7.821, 20.608], [7.548, 0.725, 22.832], [0.868, 0.756, 19.158], [7.547, 7.72, 22.831], [4.695, 9.469, 24.836], [3.548, 0.718, 24.41], [6.344, 2.446, 21.132], [6.134, 5.968, 23.314], [8.151, 5.135, 16.594], [3.549, 7.718, 24.414], [7.504, 9.473, 24.785], [6.234, 9.458, 21.12], [2.298, 4.221, 22.826], [1.37, 4.209, 19.187], [8.799, 7.719, 24.414], [9.948, 2.468, 24.836], [10.268, 0.719, 23.02], [9.432, 4.533, 20.006], [3.709, 0.501, 18.91], [4.695, 2.467, 24.839], [5.152, 9.585, 16.956], [3.725, 5.815, 20.791], [2.493, 0.715, 20.602], [7.505, 5.971, 24.787], [1.702, 2.559, 14.754], [1.177, 5.996, 21.191], [2.297, 7.719, 22.83], [0.885, 9.47, 23.311], [8.8, 0.719, 24.415], [0.617, 0.245, 16.297], [0.042, 4.037, 13.515], [0.229, 8.256, 15.892], [4.28, 8.775, 15.503], [9.316, 9.893, 17.871], [7.078, 7.881, 11.648], [8.706, 2.934, 15.138], [3.996, 9.087, 13.573], [3.114, 7.728, 16.147], [5.065, 2.396, 18.536], [9.54, 6.153, 14.482], [6.66, 0.479, 18.823], [9.498, 2.573, 17.684], [1.135, 2.454, 21.206], [9.692, 6.86, 16.125], [7.576, 8.032, 13.806], [2.869, 3.74, 15.417], [0.051, 5.913, 17.382], [9.125, 2.174, 12.463], [4.477, 3.939, 14.509], [6.341, 2.077, 13.861], [8.056, 3.393, 16.809], [8.854, 2.137, 20.535], [5.607, 7.689, 14.999], [2.749, 10.368, 15.155], [6.834, 5.945, 21.022]]}, "structure_after_r2SCAN": {"cell_angstrom": [10.5, 10.5, 30.0], "elements": "Si O O O O O O O O O Si O Si O O Si Si Si O O O O Si O O O O O Si O O Si O O O Si Si O O O O O O O O Si O Si O O Si Si Si O Si Si Si Si O O Si O O Si O O O Si O O Si O O O Hf Hf Hf O O Hf Hf O O O O Hf O O O Hf O O Hf O O O Hf O O Hf Hf Hf O Hf O O O O Hf O Hf O O O Hf Hf O O O O Hf O Hf O Hf O O O O Hf O O O O O O O Hf O O O O Hf Hf Pr Pr O W O O O O O Pr O O O O W Pr W O O O O W O O O O", "tags": "10111111100010110000100100100100111111000100100010111111100011001100011121121111111122221112121212122121122122222111212221212212122211211121122211111111111111111111111111", "positions_angstrom": [[7.168, 4.733, 11.392], [1.604, 3.578, 8.571], [9.065, 1.492, 9.643], [2.39, 2.828, 11.012], [8.623, 5.517, 11.673], [8.063, 9.661, 9.746], [4.309, 1.355, 10.119], [5.896, 5.148, 10.502], [5.581, 9.682, 10.602], [5.848, 6.997, 8.934], [1.526, 3.075, 7.038], [8.261, 9.441, 5.307], [9.025, 2.538, 10.834], [1.726, 1.472, 6.973], [9.844, 7.819, 11.962], [0.796, 8.64, 11.797], [8.939, 3.014, 5.953], [4.393, 4.19, 6.98], [9.164, 0.213, 7.43], [5.529, 4.785, 5.922], [3.303, 0.956, 12.611], [5.599, 0.946, 6.135], [9.341, 0.075, 5.812], [1.312, 9.761, 12.86], [7.541, 5.536, 7.491], [2.897, 3.779, 6.374], [7.405, 9.996, 15.13], [0.413, 10.182, 5.55], [8.28, 0.438, 8.75], [1.992, 7.587, 11.884], [4.138, 5.215, 8.213], [7.196, 8.347, 5.939], [10.461, 3.292, 10.614], [9.866, 0.548, 14.615], [1.23, 1.082, 9.492], [2.819, 10.148, 13.43], [1.54, 9.986, 9.349], [6.657, 4.521, 12.923], [1.435, 9.415, 7.79], [3.192, 10.084, 5.902], [8.231, 4.339, 5.25], [7.641, 10.133, 12.375], [5.116, 2.912, 7.676], [6.744, 0.899, 8.465], [8.62, 6.818, 9.492], [7.1, 5.345, 5.932], [7.702, 2.66, 6.977], [7.386, 6.855, 8.435], [2.968, 9.64, 10.041], [7.171, 6.848, 5.251], [1.284, 2.659, 9.878], [4.786, 5.878, 9.556], [3.7, 2.014, 11.455], [7.692, 3.411, 10.616], [4.42, 10.296, 9.717], [9.524, 6.612, 10.815], [7.104, 9.33, 11.027], [1.708, 10.411, 6.534], [7.702, 8.119, 7.468], [9.097, 1.572, 5.161], [5.604, 3.332, 13.33], [1.756, 5.006, 12.39], [4.488, 10.1, 8.131], [6.295, 1.896, 7.274], [0.498, 9.238, 10.313], [4.718, 3.104, 12.005], [5.653, 8.899, 5.957], [4.717, 10.113, 6.522], [10.487, 3.394, 6.464], [0.526, 6.124, 10.385], [1.985, 6.096, 11.255], [3.416, 6.093, 10.42], [4.739, 5.85, 24.592], [3.65, 9.392, 20.715], [4.945, 9.296, 19.07], [6.178, 9.353, 23.065], [2.65, 4.121, 20.567], [1.936, 5.098, 15.302], [8.209, 7.683, 16.221], [10.514, 2.561, 19.276], [2.798, 7.497, 20.416], [6.513, 2.504, 16.358], [3.646, 2.447, 20.226], [8.806, 9.516, 20.532], [2.297, 5.852, 24.54], [0.927, 2.352, 23.06], [9.989, 9.352, 24.591], [5.063, 0.603, 22.774], [9.3, 7.274, 19.488], [7.634, 3.958, 20.393], [3.324, 3.169, 16.967], [10.312, 7.602, 22.777], [7.521, 0.596, 20.484], [5.064, 7.601, 22.778], [1.28, 7.688, 19.0], [10.313, 4.103, 22.776], [8.098, 1.014, 13.886], [2.297, 2.352, 24.533], [4.005, 7.668, 18.852], [8.843, 4.1, 24.168], [6.18, 2.352, 23.07], [10.392, 9.173, 19.382], [9.989, 5.851, 24.591], [7.453, 9.472, 17.089], [1.116, 9.496, 20.937], [5.063, 4.1, 22.777], [2.339, 0.599, 22.578], [7.143, 3.647, 18.512], [0.928, 5.852, 23.065], [2.297, 9.355, 24.538], [3.591, 4.099, 24.166], [7.548, 2.354, 24.547], [7.591, 4.097, 22.584], [6.793, 8.211, 18.589], [0.244, 5.864, 19.194], [7.56, 7.7, 20.37], [7.591, 0.607, 22.584], [0.906, 0.642, 18.876], [7.59, 7.601, 22.584], [4.738, 9.351, 24.589], [3.591, 0.6, 24.163], [6.379, 2.32, 20.872], [6.177, 5.85, 23.067], [8.164, 5.102, 16.415], [3.592, 7.6, 24.167], [7.548, 9.355, 24.538], [6.272, 9.342, 20.881], [2.341, 4.103, 22.579], [1.395, 4.094, 18.948], [8.842, 7.601, 24.167], [9.991, 2.35, 24.588], [10.312, 0.601, 22.773], [9.481, 4.419, 19.811], [3.742, 0.386, 18.672], [4.738, 2.349, 24.592], [5.194, 9.447, 16.763], [3.754, 5.701, 20.558], [2.532, 0.609, 20.347], [7.548, 5.853, 24.54], [1.747, 2.514, 14.624], [1.217, 5.88, 20.958], [2.34, 7.601, 22.583], [0.928, 9.352, 23.064], [8.843, 0.601, 24.168], [0.703, 0.098, 16.202], [0.071, 3.904, 13.423], [0.288, 8.156, 15.742], [4.338, 8.64, 15.304], [9.361, 9.777, 17.662], [7.088, 7.811, 11.528], [8.709, 2.932, 14.944], [3.998, 9.029, 13.405], [3.18, 7.584, 15.939], [5.139, 2.272, 18.341], [9.628, 6.049, 14.3], [6.696, 0.377, 18.592], [9.524, 2.514, 17.457], [1.173, 2.327, 20.953], [9.744, 6.753, 15.944], [7.667, 8.008, 13.687], [2.915, 3.68, 15.325], [0.086, 5.767, 17.176], [9.124, 2.131, 12.382], [4.528, 3.9, 14.442], [6.337, 1.997, 13.729], [8.065, 3.355, 16.626], [8.89, 2.015, 20.284], [5.654, 7.565, 14.768], [2.804, 10.282, 15.071], [6.875, 5.826, 20.793]]}, "notes_on_the_results": {"known_limit": "Where our DFT code holds a lanthanide's 4f shell in the core, it uses pslibrary's PAW files with an added f projector. That projector was set by agreement with VASP, so a repeat in VASP isn't wholly independent. "}, "run_times": ["melt and quench of 2 cells with the learned potential PET-MAD, 64 runs (170 atoms): 2,576 to 5,684 s each on 4 vCPUs (AMD EPYC, Intel Xeon).", "r²SCAN relaxation in our DFT code, 128 runs (170 atoms): 158 to 1,750 s each on 16 vCPUs (AMD EPYC, Intel Xeon).", "HSE06 single point in our DFT code, 4 runs (170 atoms): 580 to 999 s each on 16 vCPUs (AMD EPYC, Intel Xeon)."]}